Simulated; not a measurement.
{"formula": "PdSnSb", "space_group": "P2_1/c", "property": "optical response and colour of a metal", "method": {"name": "r²SCAN", "program": "dft", "known_error": "In our tests on 21 metals, its reflectance near 633 nm missed the measured one by 4 percentage points in the median, but by 19 to 28 in copper, TiN and AuAl₂, and in an earlier test by 38 in VN."}, "notes": ["The spectrum is that of independent particles, without local fields or spin–orbit coupling. The free electrons' damping isn't calculated, but taken as 0.1 eV. The transitions between bands are smeared by 0.1 eV, and their lifetimes, which would smooth peaks and dips, are left out.", "A reflectance is a flat surface's at normal incidence, and the colour is that of its mirror reflection in daylight. They and ε are means over polarisations. The film is free-standing and has that mean ε, and the sunlight is AM1.5G. The sphere is far smaller than the wavelength, and a value for a range is a mean over photon energy.", "The lowest plasmon is taken as the first energy at which ε₁ rises through zero with an ε₂ under 2, or under 5 if that zero is sharp. The strongest peak of energy loss can lie far higher. Over 8 eV ε₁ often grazes zero, so the plasmon can be many eV wide, and another zero could have counted. Its energy hasn't been tested against measurement."], "structure": {"cell": {"a": 6.795, "b": 6.755, "c": 6.906, "beta": 119.58}, "sites": [["Pd", "4e", 0.2409, 0.0038, 0.0076], ["Sn", "4e", 0.1577, 0.6424, 0.823], ["Sb", "4e", 0.3422, 0.1317, 0.6936]], "relaxed_in": "r²SCAN", "starting_structure": "a guess, made by putting other elements into another crystal's structure, and relaxing or resizing it with learned potentials"}, "values": {"unscreened_plasma_energy_of_free_electrons_eV": 2.68, "least_unscreened_plasma_energy_over_polarisations_eV": 2.4, "polarisation_of_plasmon_and_onset": "in the direction in which the crystal conducts best", "lowest_plasmon_eV": 14.55, "interband_onset_eV": null, "reflectance_percent": {"450 nm": 61, "550 nm": 59, "633 nm": 60, "650 nm": 61}, "permittivity_at_633_nm": {"ε1": 0.7, "ε2": 32}, "interband_ε2": {"0.5 eV": 47, "0.75 eV": 41, "1 eV": 39, "1.25 eV": 32, "1.5 eV": 36, "2 eV": 31, "3 eV": 20, "5 eV": 6.6}, "colour_CIELAB": {"L*": 81, "a*": 2, "b*": -2, "C*": 2}, "sunlight_absorbed_by_an_opaque_piece_percent": 40, "daylight_through_a_10_nm_film_percent": 15, "width_of_hyperbolic_range_eV": 0.0, "absorption_of_a_small_sphere_in_water_um2_per_um3": {"400 to 700 nm": 10, "700 to 1350 nm": 3.4}, "mean_interband_ε2_from_800_to_2500_nm": 39}, "ground_state": {"method": "r²SCAN", "program": "dft", "energy_above_hull_meV_per_atom": 0, "magnetic_order": "none"}, "notes_on_the_results": {"notes": ["The free electrons' plasma energy is 2.68 eV (3.1 at 5° from a, 2.4 nearly perpendicular to the ab plane and 2.4 along b). The plasmon is given for light polarised in the direction in which the crystal conducts best. That polarisation's ε₁ first rises through zero at 0.46 eV, but with an ε₂ of 68 that is too damped to count as a plasmon. The lowest zero that is sharp, or has little loss, is the plasmon at 14.55 eV.", "For light polarised in the direction in which the crystal conducts best, the ε₂ of the transitions between bands is already over 1 at 0.3 eV, the lowest energy that is looked at, so no onset is given. A clear window, in which it stays under 1 just above the plasmon, is looked for only where the plasmon lies under 5 eV.", "At 633 nm, by axis, ε is −1.3 + 37i along b, 0.35 + 28i perpendicular to the ab plane and 3.0 + 31i along a. Depending on the polarisation, the reflectance runs from 58 to 63%, a contrast of 5 points.", "The absorption of a small sphere of it in water has no strong, clear peak between 0.5 and 5 eV, but rises to 84 μm² per μm³ by 5 eV. The sphere's plasmon needs ε₁ near −3.5 and a small ε₂.", "From 1.87 eV to 2.62 eV, ε₁ is negative for one polarisation and positive for another, and that is the widest of several such stretches. But to count as hyperbolic it has to be larger in size than ε₂ in both, and no such range is 0.05 eV wide. Within that stretch it comes nearest at 2.36 eV, where ε is −5.8 + 26i along b and 3.4 + 24i at 49° from c."]}, "run_times": {"this_property": ["r²SCAN single point with independent-particle optics (12 atoms, 240 k-points, 120-point k-mesh for the optics, 194 bands, k·p interpolation between the k-points): 44 s on 16 vCPUs (AMD EPYC)."]}}